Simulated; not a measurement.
{"material": "amorphous Zr₅₇Mg₂₉La₁₄ oxynitride with 50% N", "nominal_atomic_percent": {"La": 6.06, "Mg": 12.54, "N": 28.37, "O": 28.37, "Zr": 24.65}, "how_its_cells_were_made": "The learned potential PET-MAD-S 1.6 cooled 6 melts of about 99 atoms (starting temperature 3700 to 4100 K) at 82 to 260 K/ps, with its pressure corrected to DFT's, to 45% of their starting temperature, and then to 300 K in a few ps. VASP, in r²SCAN+rVV10 without spin, then relaxed each glass's atoms and volume at 0 K. Springs kept the hot anions from pairing. So fast a quench leaves more disorder than a real glass has, and the composition may really crystallise or unmix.", "cell": "Number 3 of 6. One cell's values scatter about the glass's.", "atoms_in_the_cell": {"La": 6, "Mg": 12, "N": 28, "O": 27, "Zr": 24}, "structure": {"method": "A learned potential's quench, last relaxed in r²SCAN+rVV10 by our DFT code.", "cubic_cell_side_angstrom": 11.015, "positions_angstrom": {"La": [[3.6, 9.65, 0.24], [6.71, 0.17, 9.88], [6.15, 4.38, 10.96], [8.18, 7.73, 5.05], [5.91, 4.29, 4.6], [5.65, 1.52, 2.28]], "Mg": [[10.77, 3.44, 1.68], [9.22, 1.79, 7.02], [2.71, 7.31, 3.39], [6.87, 0.07, 5.8], [1.19, 8.89, 9.09], [8.5, 2.69, 9.98], [9.78, 0.53, 4.19], [3.66, 6.48, 9.65], [1.72, 0.89, 7.96], [0.97, 3.89, 6.03], [8.98, 1.14, 1.35], [9.1, 5.92, 9.56]], "N": [[9.14, 10.42, 2.62], [4.68, 3.18, 9.38], [9.53, 7.53, 2.87], [6.45, 7.99, 3.35], [5.93, 9.21, 6.41], [1.83, 5.23, 4.66], [2.14, 5.59, 7.43], [7.24, 2.05, 0.45], [3.35, 8.18, 5.49], [3.33, 10.85, 4.12], [7.79, 6.75, 7.32], [1.7, 2.89, 1.85], [8.11, 9.4, 8.86], [3.82, 2.65, 3.93], [4.29, 5.84, 3.71], [8.93, 10.97, 5.97], [10.24, 6.32, 5.79], [10.64, 0.62, 8.35], [7.63, 3.37, 6.26], [2.33, 2.47, 6.74], [1.71, 2.33, 9.59], [10.54, 7.63, 9.21], [2.13, 4.95, 10.22], [10.36, 4.82, 8.22], [6.32, 10.73, 3.82], [10.36, 5.24, 0.25], [0.98, 8.26, 3.86], [0.62, 8.91, 7.0]], "O": [[2.89, 10.73, 6.82], [2.4, 7.84, 10.21], [6.94, 5.42, 2.01], [8.19, 7.09, 10.97], [3.56, 1.01, 1.04], [0.64, 11.01, 4.0], [4.34, 3.91, 1.39], [7.65, 4.35, 9.07], [7.19, 2.72, 3.57], [7.74, 1.69, 8.45], [10.23, 2.43, 10.95], [6.06, 10.23, 0.93], [9.58, 10.75, 10.93], [1.14, 10.81, 1.34], [0.06, 8.38, 0.67], [5.52, 1.45, 6.56], [8.05, 5.37, 4.66], [4.54, 7.19, 7.96], [10.22, 3.05, 5.72], [1.72, 6.13, 2.07], [1.91, 10.56, 9.65], [9.83, 2.12, 2.9], [3.95, 8.45, 2.38], [4.99, 6.59, 0.12], [10.04, 4.78, 2.95], [4.94, 9.61, 9.19], [4.67, 4.41, 6.73]], "Zr": [[6.3, 3.04, 7.74], [0.34, 0.68, 10.35], [6.63, 8.1, 8.15], [0.33, 3.96, 9.81], [3.05, 3.74, 8.2], [10.87, 9.36, 2.45], [1.06, 6.54, 0.25], [1.66, 9.61, 5.25], [9.34, 8.69, 10.44], [2.12, 0.96, 2.71], [9.8, 10.0, 7.52], [5.31, 6.75, 2.15], [3.71, 1.44, 5.61], [0.36, 6.72, 7.43], [3.04, 2.85, 0.16], [3.47, 6.09, 6.0], [4.09, 9.15, 7.33], [8.86, 6.08, 1.71], [8.94, 3.46, 4.18], [4.83, 9.28, 4.21], [8.78, 5.01, 6.82], [2.86, 4.26, 3.06], [7.29, 9.63, 2.43], [0.13, 6.33, 3.96]]}}, "density": {"method": "The volume that VASP's r²SCAN+rVV10 gave after the learned potential's quench.", "known_error": "It was 4% from the measured density (root mean square) in 45 oxide glasses and dense films.", "g_per_cm3": 5.14}, "thermal_conductivity": {"method": "Calculated by the harmonic theory of Allen and Feldman, in r²SCAN+rVV10 without spin, by our plane-wave PAW DFT code. That relaxed the cell's atoms again at its volume, to 0.003 eV/Å, and found its force constants by perturbation theory, at 500 eV and Γ. They were interpolated to 4×4×4 wavevectors, with the long-ranged forces of the Born charges. A mode's diffusivity sums its couplings to the others by the heat flux, and we gave that sum's delta function a Gaussian's standard deviation of 1.1 meV, which is four spacings of the lower half of the modes. The modes have Bose–Einstein statistics, and the structure is frozen at every temperature. Anharmonicity, the long free paths of sound waves, any electrons' heat and a film's interfaces are left out.", "known_error": "It usually reads low, and it failed its check on films. For about 55 bulk oxide glasses at room temperature, it gave a median 0.8 of the measured value, and 0.65 to 1.1 for eight in ten. About a quarter of those were measured as diffusivities, which we multiplied by our own heat capacities. For 19 oxide and nitride films the median was 0.8 too, but that range was 0.5 to 1.6, and it predicted the changes between one laboratory's films no better than assuming none. In–Zn and In–Ga–Zn oxides read 0.45 to 0.75, and no oxide of Hf or Zr could be checked. Other temperatures are nearly unchecked, and the cold values can be much lower still, as Si₃N₄'s was at 100 K.", "at_300_k_w_per_m_k": 0.939, "along_x_y_and_z_at_300_k_w_per_m_k": [0.919, 0.915, 0.982], "by_temperature_w_per_m_k": {"100 K": 0.469, "150 K": 0.656, "200 K": 0.787, "250 K": 0.877, "300 K": 0.939, "400 K": 1.01, "500 K": 1.05, "600 K": 1.08}}, "dielectric_response": {"method": "Perturbation theory in r²SCAN+rVV10 by our DFT code, on a shifted 2×2×2 mesh, with the ions' part from the harmonic modes at Γ. One soft mode can dominate that part in a cell.", "known_error": "These weren't themselves checked against measurements. In 356 oxide cells both constants were a median 2% above those of a method in VASP, whose static constant erred by about 25% against measured oxides. That one was 1.6 to 1.8 times too high for five of nine films with much La or Zr, and only 0.4 to 0.6 of the four highest measured constants, those of Nb₂O₅, SrTa₂O₆, LaLuO₃ and a bismuth borate.", "electronic_dielectric_constant": 5.87, "static_dielectric_constant": 29.4, "mean_born_charges_e": {"La": 4.24, "Mg": 2.07, "N": -3.29, "O": -2.67, "Zr": 4.75}}, "notes_on_the_results": {"remarks": ["1 of the 6 melts showed Bragg peaks at first, and ended amorphous only when cooled again, faster."]}, "run_times": ["r²SCAN+rVV10 relaxation, perturbation theory with a field and Allen–Feldman sums in our DFT code (97 atoms): 546 s on 16 vCPUs (AMD EPYC)."]}